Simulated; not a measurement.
{"formula": "Y2VIr4Ge3", "space_group": "P-4m2", "property": "Mössbauer parameters", "of": {"nucleus": "193Ir"}, "method": {"name": "r²SCAN", "program": "dft", "known_error": "These runs use the DFT code's usual PAW data, as the ground state did."}, "notes": ["The hyperfine field rests on the calculated magnetic order, leaves out its orbital and dipolar parts, which can be as large, and isn't given as a value. It has hardly been tested at this nucleus, and may be several times off.", "Spin–orbit coupling is left out, which can move the gradients at and beside Ir. In our tests it moved some heavy elements' by next to nothing, and Bi's in Bi₂Se₃ by over half.", "The gradients are those of the magnetic state, whose order, uneven filling of the orbitals or slight distortion can give a site a gradient or an asymmetry that the structure's symmetry forbids.", "The remaining notes are on the crystal's structure and ground state.", "r²SCAN can give a metal moments that are too large, or that the real one lacks, and can choose the wrong order."], "caution": "The crystal's structure or ground state is in some doubt; see the notes after the results.", "structure": {"cell": {"a": 4.106, "c": 10.457}, "sites": [["Y", "2g", 0, 0.5, 0.2561], ["V", "1a", 0, 0, 0], ["Ir", "1c", 0.5, 0.5, 0.5], ["Ir", "1d", 0, 0, 0.5], ["Ir", "2g", 0, 0.5, 0.8645], ["Ge", "1b", 0.5, 0.5, 0], ["Ge", "2g", 0, 0.5, 0.6318]], "relaxed_in": "r²SCAN", "starting_structure": "a calculated one from the Alexandria database"}, "values": {"sites": {"Ir1": {"isomer_shift_mm_per_s": -0.41, "quadrupole_splitting_mm_per_s": 2.49, "Vzz_1e21_V_per_m2": 16.2, "asymmetry": 0, "Vzz_axis": "along c", "contact_hyperfine_field_T": null}, "Ir2": {"isomer_shift_mm_per_s": -0.47, "quadrupole_splitting_mm_per_s": 2.25, "Vzz_1e21_V_per_m2": 14.6, "asymmetry": 0, "Vzz_axis": "along c", "contact_hyperfine_field_T": null}, "Ir3": {"isomer_shift_mm_per_s": 1.26, "quadrupole_splitting_mm_per_s": 3.27, "Vzz_1e21_V_per_m2": 21.2, "asymmetry": 0.11, "Vzz_axis": "at right angles to c", "contact_hyperfine_field_T": null}}, "mean_isomer_shift_mm_per_s": 0.41}, "ground_state": {"method": "r²SCAN", "program": "dft", "energy_above_hull_meV_per_atom": 56, "magnetic_order": "antiferromagnetic", "kind_of_order_is_decided_in_this_method": false}, "notes_on_the_results": {"notes": ["The parameters are for atoms at rest. Velocities are for the γ ray of 73 keV. The splitting has the sign of eQVzz, for the ground level's tabulated quadrupole moment Q of +751 mb (Stone, IAEA, INDC(NDS)-0833, 2021). A site's number counts its element's sites in the structure's order.", "At Ir1 the calculation gives a contact hyperfine field of zero.", "At Ir2 the calculation gives a contact hyperfine field of zero.", "At Ir3 the calculation gives a contact hyperfine field of size 46.0 T.", "By Löwdin's projections in the DFT code, Ir1's d orbitals hold 8.11 electrons, and dxy + dx²−y² − (dxz + dyz)/2 − dz² is −0.15, with z along the axis of Vzz; Ir2's d orbitals hold 8.11 electrons, and dxy + dx²−y² − (dxz + dyz)/2 − dz² is −0.13, with z along the axis of Vzz; Ir3's d orbitals hold 8.10 electrons, and dxy + dx²−y² − (dxz + dyz)/2 − dz² is 0.00, with z along the axis of Vzz. These counts move charge from anions to cations, so they compare only between sites with like neighbours, and to about 0.03 electron. A positive imbalance makes Vzz more positive, but uneven p orbitals, which aren't counted, often outweigh it.", "The isomer shift is against Ir metal, from the density at the nucleus by a straight line that is fitted to the measured shifts of 7 sites. So few sites make the known error itself unsure, and five of them are complex ions, which we calculated in salts of our own choice.", "The remaining notes are on the crystal's structure and ground state.", "The magnetic order is undecided, since the lowest states are too close to rank with confidence."]}, "run_times": {"this_property": ["r²SCAN single point with electric field gradients (20 atoms, 512 k-points, spin-polarised): 4.9 min on 16 vCPUs (Intel Xeon).", "r²SCAN single point with electric field gradients on a coarser k-mesh as a check (20 atoms, 288 k-points, spin-polarised): 8.0 min on 4 vCPUs (Intel Xeon).", "r²SCAN single point (20 atoms, 288 k-points, spin-polarised): 93 s on 16 vCPUs (Intel Xeon).", "Together these used 2.3 vCPU-hours."]}}